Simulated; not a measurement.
{"formula": "Na2Ge2Se5", "space_group": "Pna2_1", "property": "orbital make-up of the electronic states", "method": {"name": "r²SCAN+rVV10, with Löwdin's projections of the states", "program": "our DFT code", "known_error": "In our tests on 61 crystals, our DFT code and VASP agreed within 0.05 eV on a centre and 1 point on a share nine times in ten, but another choice of orbitals often changes a share by 10 to 60% of itself, and typically moves a centre by 0.1 eV, or by 0.3 for an early metal's d and 0.7 for a metal's p."}, "notes": ["Our DFT code projects the states on free atoms' orbitals, made orthogonal by Löwdin's method, and our own script averages over energy, so counts and shares are approximate.", "A shell's centre is the mean energy of the middle 80% of its filled states, over all its element's atoms, and its marks are the means around their 10% and 90% points. Its count includes its share of the bonds, so a formally empty shell has one too.", "Energies are from the valence-band top, and states are counted down to −17 eV. A shell may have gaps between its marks, so its centre is a mean and needn't be a level. Weight in a distant band can pull a mark far out, and the centre too.", "The shares of the highest filled and the lowest empty state are means over any states that are degenerate with them. Those within 0.3 eV can differ, since a flatter band nearby can outweigh that state.", "The rest of the states lies in shells that aren't named, such as most elements' outer s, or in no orbital, as between the atoms. Most metals' empty p shells aren't projected on, so their neighbours' counts and shares take in part of that weight.", "These states are calculated without spin–orbit coupling, which would split Se 4p.", "The remaining notes are on the crystal's structure and ground state.", "The gap in r²SCAN+rVV10 is typically 20 to 30% too narrow, by our tests."], "values": {"filled_shells": {"Ge 4s": {"electrons_per_atom": 1.3, "centre_eV": -9.36, "lower_mark_eV": -14.1, "upper_mark_eV": -6.2}, "Ge 4p": {"electrons_per_atom": 2.3, "centre_eV": null, "lower_mark_eV": null, "upper_mark_eV": -2.0}, "Se 4p": {"electrons_per_atom": 4.6, "centre_eV": -1.89, "lower_mark_eV": -5.1, "upper_mark_eV": -0.4}}, "shares_within_0.3_eV_of_the_valence_band_top_percent": {"Se 4p": 96, "Ge 4p": 1, "the rest": 2}, "shares_within_0.3_eV_of_the_conduction_band_bottom_percent": {"Se 4p": 52, "Ge 4s": 27, "Ge 4p": 10, "the rest": 10}, "shares_of_the_highest_filled_state_percent": {"Se 4p": 96, "Ge 4p": 1, "the rest": 2}, "shares_of_the_lowest_empty_state_percent": {"Se 4p": 47, "Ge 4s": 27, "Ge 4p": 5, "the rest": 22}}, "structure": {"cell": {"a": 13.852, "b": 6.146, "c": 11.132}, "sites": [["Na", "4a", 0.0351, -0.0008, 0], ["Na", "4a", 0.0645, 0.4969, 0.2505], ["Ge", "4a", 0.1548, 0.5434, 0.5492], ["Ge", "4a", 0.2075, 0.037, 0.3573], ["Se", "4a", -0.0046, 0.4993, 0.501], ["Se", "4a", 0.0614, 0.9996, 0.2645], ["Se", "4a", 0.1601, 0.3937, 0.7464], ["Se", "4a", 0.2132, 0.9076, 0.5607], ["Se", "4a", 0.2396, 0.9038, 0.8965]], "relaxed_in": "r²SCAN+rVV10", "starting_structure": "a measured one from the Crystallography Open Database"}, "ground_state": {"method": "r²SCAN+rVV10", "program": "our DFT code", "energy_above_hull_meV_per_atom": 0, "magnetic_order": "none"}, "notes_on_the_results": {"notes": ["Part of Ge 4p lies far down, among the s bands, which pull its lower mark down to −12.7 eV, and can pull its centre too, which comes out at −5.28 eV, so neither is given as a value."]}, "run_times": {"this_property": ["Our DFT code, r²SCAN+rVV10 single point with density of states (36 atoms, 36 k-points, 180-point k-mesh for the density of states): 7.9 min on 16 vCPUs (Intel Xeon)."]}}